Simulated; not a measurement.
{"material": "amorphous P₁₄Se₄₇Te₃₉", "nominal_atomic_percent": {"P": 14.0, "Se": 47.0, "Te": 39.0}, "how_its_cells_were_made": "A learned potential (a NEP) cooled 6 melts of about 100 atoms (starting temperature 1200 K) at 0.7 K/ps, under 0.3 GPa, and another, PET-MAD, annealed them. VASP, in r²SCAN+rVV10 without spin, then relaxed each glass's atoms and volume at 0 K. The melts were cooled under a load, which was chosen to bring six trial glasses near their measured densities. So fast a quench leaves more disorder than a real glass has, and the composition may really crystallise or unmix.", "cell": "Number 3 of 6. One cell's values scatter about the glass's.", "atoms_in_the_cell": {"P": 14, "Se": 47, "Te": 39}, "structure": {"method": "A learned potential's quench, last relaxed in r²SCAN+rVV10 by our DFT code.", "cubic_cell_side_angstrom": 14.691, "positions_angstrom": {"P": [[1.33, 6.79, 12.68], [3.54, 1.12, 13.51], [3.09, 12.85, 7.95], [0.98, 14.36, 10.51], [14.43, 10.51, 4.36], [2.38, 1.32, 7.9], [14.37, 6.72, 9.63], [8.19, 10.19, 1.49], [8.88, 14.54, 14.47], [6.27, 4.58, 2.74], [3.19, 6.02, 0.89], [12.82, 8.81, 13.63], [5.77, 3.28, 12.84], [4.97, 10.38, 2.27]], "Se": [[4.44, 13.69, 14.05], [6.86, 6.36, 3.9], [10.2, 10.37, 2.56], [7.85, 2.73, 6.99], [2.8, 0.92, 2.45], [2.71, 10.6, 7.67], [12.56, 7.49, 0.77], [4.62, 12.47, 3.1], [7.87, 13.33, 1.49], [3.59, 6.19, 6.37], [4.68, 5.25, 12.29], [7.88, 8.33, 7.64], [13.47, 14.46, 10.88], [3.51, 9.0, 3.41], [4.1, 2.77, 7.9], [11.7, 3.72, 5.04], [13.65, 5.01, 8.37], [8.8, 8.06, 0.9], [4.51, 1.79, 11.56], [0.86, 13.26, 8.41], [6.33, 5.27, 9.44], [12.67, 3.93, 14.12], [7.36, 4.73, 0.68], [6.44, 0.99, 3.54], [0.68, 5.2, 3.88], [1.03, 2.19, 6.27], [8.17, 12.39, 8.73], [1.58, 7.69, 9.25], [5.25, 10.08, 0.15], [13.01, 9.19, 5.57], [12.8, 8.31, 9.87], [1.45, 1.23, 13.62], [14.44, 5.54, 11.59], [12.72, 10.78, 0.07], [13.45, 14.36, 2.14], [7.54, 3.05, 3.85], [1.19, 1.86, 9.78], [14.35, 10.44, 2.15], [11.85, 1.4, 5.52], [10.24, 13.08, 13.34], [6.88, 10.03, 3.42], [0.42, 8.84, 13.19], [4.73, 2.61, 0.08], [1.24, 5.38, 14.52], [14.26, 12.42, 5.36], [7.31, 0.42, 13.11], [10.06, 1.38, 0.79]], "Te": [[2.16, 13.1, 2.57], [2.94, 4.5, 2.89], [12.47, 14.57, 14.41], [10.51, 6.11, 10.73], [4.12, 9.03, 11.53], [10.05, 13.0, 2.76], [10.64, 0.75, 9.54], [6.04, 9.92, 9.88], [10.99, 5.83, 14.24], [13.54, 12.42, 12.75], [5.07, 9.75, 7.26], [12.65, 7.05, 4.25], [1.38, 7.04, 5.57], [2.01, 8.12, 1.61], [12.01, 12.09, 8.71], [8.53, 12.07, 6.2], [9.85, 9.86, 8.98], [11.64, 2.38, 11.94], [9.36, 3.91, 11.99], [13.43, 1.55, 7.47], [11.35, 12.56, 5.91], [9.24, 8.96, 5.54], [9.64, 6.38, 4.35], [2.38, 11.28, 11.47], [2.9, 5.03, 8.53], [7.9, 5.36, 7.41], [14.34, 2.05, 2.44], [6.84, 6.52, 11.81], [9.39, 9.79, 11.71], [12.09, 3.63, 2.38], [10.96, 5.37, 8.11], [14.19, 10.46, 9.12], [6.46, 14.35, 8.38], [8.1, 1.8, 9.38], [6.46, 7.16, 0.27], [4.19, 13.1, 10.25], [7.97, 12.17, 12.14], [4.12, 1.26, 4.61], [2.31, 12.39, 14.29]]}}, "density": {"method": "The volume that VASP's r²SCAN+rVV10 gave after the learned potential's quench.", "known_error": "It was about 4% under the measured density in 32 chalcogenide glasses and films.", "g_per_cm3": 4.78}, "thermal_conductivity": {"method": "Calculated by the harmonic theory of Allen and Feldman, in r²SCAN+rVV10 without spin, by our plane-wave PAW DFT code. That relaxed the cell's atoms again at its volume, to 0.003 eV/Å, and found its force constants by perturbation theory, at 300 eV and Γ. They were interpolated to 4×4×4 wavevectors. The long-ranged forces of the Born charges are left out in this cell, where the filled and empty levels at that k-point, which may be a defect's, lie within 0.5 eV, and the levels there are smeared by 0.05 eV. A mode's diffusivity sums its couplings to the others by the heat flux, and we gave that sum's delta function a Gaussian's standard deviation of 0.32 meV, which is four spacings of the lower half of the modes. The modes have Bose–Einstein statistics, and the structure is frozen at every temperature. Anharmonicity, the long free paths of sound waves, any electrons' heat and a film's interfaces are left out.", "known_error": "It usually reads low, and it failed its check on changes. For about 35 chalcogenide glasses and films at room temperature, it gave a median of about 0.75 of the measured value, and 0.6 to 1.15 for eight in ten. Most bulk selenides read about 0.7, as did Ge₂Sb₂Te₅, the best-measured film, while one laboratory's films and two Te-rich glasses mostly read high. It followed the changes among bulk Ge–Ga–Se glasses, but among like tellurides it did worse than assuming none. Other temperatures are unchecked, and many such glasses soften or crystallise below 600 K.", "at_300_k_w_per_m_k": 0.137, "along_x_y_and_z_at_300_k_w_per_m_k": [0.125, 0.148, 0.137], "by_temperature_w_per_m_k": {"100 K": 0.129, "150 K": 0.134, "200 K": 0.135, "250 K": 0.136, "300 K": 0.137, "400 K": 0.137, "500 K": 0.137, "600 K": 0.138}}, "run_times": ["r²SCAN+rVV10 relaxation, perturbation theory and Allen–Feldman sums in our DFT code (100 atoms): 984 s on 16 vCPUs (AMD EPYC)."]}